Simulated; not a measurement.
{"formula": "Cs2Ni3S4", "space_group": "P6_3/mmc", "property": "band gap under pressure", "method": {"name": "r²SCAN+rVV10, from cells of slightly less and more volume with the shape and atoms relaxed, at 0 K", "program": "dft", "known_error": "In our tests of r²SCAN on nine mostly stiff crystals without moments, the gap's dE/d ln V was on average 1.0 eV from the measured one and its dE/dP 7 meV per GPa, though a soft crystal's error per GPa can be many times that."}, "notes": ["The remaining notes are on the crystal's structure and ground state.", "The gap in r²SCAN+rVV10 is typically 20 to 30% too narrow, by our tests."], "caution": "Some of these results are doubtful; see the notes after them.", "structure": {"cell": {"a": 5.81, "c": 14.951}, "sites": [["Cs", "4f", "1/3", "2/3", 0.0877], ["Ni", "6h", 0.8337, 0.6674, 0.25], ["S", "4e", 0, 0, 0.1548], ["S", "4f", "1/3", "2/3", 0.6548]], "relaxed_in": "r²SCAN+rVV10", "starting_structure": "a calculated one from the Materials Project"}, "values": {"gap_slope_with_pressure_meV_per_GPa": -8.5, "gap_slope_with_log_volume_eV": 0.24, "least_direct_gap_slope_with_log_volume_eV": -0.02, "hydrostatic_bulk_modulus_GPa": 28.4}, "ground_state": {"method": "r²SCAN+rVV10", "program": "dft", "energy_above_hull_meV_per_atom": 0, "band_gap_eV": 1.12, "magnetic_order": "none"}, "notes_on_the_results": {"notes": ["With 2% less and more volume (steps of 0.02 in ln V), and the shape and atoms relaxed, the pressure changes by +0.61 and −0.52 GPa, which is a bulk modulus of 28.4 GPa. Each 1% of volume changes a by 0.17% and c by 0.65%.", "The r²SCAN+rVV10 gap changes by −4 meV when squeezed and by +5 meV when stretched, so dE/d ln V is 0.24 eV and dE/dP is −8.5 meV per GPa.", "The least direct gap changes by +1 meV when squeezed and by 0 meV when stretched, so its dE/d ln V is −0.02 eV and its dE/dP is 0.8 meV per GPa.", "A slope of under 1 eV in the volume is within the method's error, so even its sign is unsure."]}, "run_times": {"this_property": ["r²SCAN+rVV10 relaxation in a fixed cell, 5 runs (18 atoms, 147 k-points): from 9 s (1 step) to 20 s (4 steps) on 16 vCPUs (AMD EPYC), summing to 74 s.", "r²SCAN+rVV10 single point with band energies, 3 runs (18 atoms, 32 k-points, bands at 25 k-points): 9 to 15 s each on 16 vCPUs (AMD EPYC), summing to 34 s.", "Together these used 29 vCPU-minutes."]}}